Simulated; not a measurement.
{"formula": "Y6Pd2N", "space_group": "P2_1/c", "property": "orbital make-up of the electronic states", "method": {"name": "r²SCAN, with Löwdin's projections of the states", "program": "our DFT code", "known_error": "In our tests on 61 crystals, our DFT code and VASP agreed within 0.05 eV on a centre and 1 point on a share nine times in ten, but another choice of orbitals often changes a share by 10 to 60% of itself, and typically moves a centre by 0.1 eV, or by 0.3 for an early metal's d and 0.7 for a metal's p."}, "notes": ["Our DFT code projects the states on free atoms' orbitals, made orthogonal by Löwdin's method, and our own script averages over energy, so counts and shares are approximate.", "A shell's centre is the mean energy of the middle 80% of its filled states, over all its element's atoms, and its marks are the means around their 10% and 90% points. Its count includes its share of the bonds, so a formally empty shell has one too.", "What a shell has below the lowest energy that is counted, as in the 2s bands of N, O and F, is left out, so its count can be short.", "Energies are from the Fermi level, and states are counted down to −12 eV. A shell may have gaps between its marks, so its centre is a mean and needn't be a level. Weight in a distant band can pull a mark far out, and the centre too.", "Densities of states are of both spins, and are converged to about 5%, except beside narrow peaks and in dips. Those at the Fermi level are averaged over about 0.1 eV, so beside a steep edge they take in its tail.", "The rest of the states lies in shells that aren't named, such as most elements' outer s, or in no orbital, as between the atoms. Most metals' empty p shells aren't projected on, so their neighbours' counts and shares take in part of that weight.", "The d shell of Y is wide enough to take in part of the neighbours' states, so its weight in the filled states and at the Fermi level can be too high."], "caution": "The crystal's structure or ground state is in some doubt; see the notes after the results.", "structure": {"cell": {"a": 6.542, "b": 6.954, "c": 11.528, "beta": 123.68}, "sites": [["Y", "4e", 0.1288, 0.03, 0.2405], ["Y", "4e", 0.2375, 0.6999, 0.0565], ["Y", "4e", 0.3587, 0.1829, 0.0556], ["Pd", "4e", 0.287, 0.0825, 0.7518], ["N", "2a", 0, 0, 0]], "relaxed_in": "r²SCAN", "starting_structure": "a calculated one from the Alexandria database"}, "values": {"filled_shells": {"Y 4d": {"electrons_per_atom": 1.9, "centre_eV": -1.73, "lower_mark_eV": -4.0, "upper_mark_eV": -0.2}, "Pd 4d": {"electrons_per_atom": 9.2, "centre_eV": -3.54, "lower_mark_eV": -3.9, "upper_mark_eV": -3.2}, "N 2p": {"electrons_per_atom": 4.2, "centre_eV": -3.8, "lower_mark_eV": -4.4, "upper_mark_eV": -2.3}}, "states_at_the_fermi_level_per_eV_per_atom": 0.94, "mean_states_per_eV_per_atom_in_ranges_from_the_fermi_level": {"−1.5 to 0 eV": 0.68, "−0.3 to 0 eV": 0.86, "0 to 0.3 eV": 0.91, "0 to 1.5 eV": 0.91}, "shares_at_the_fermi_level_percent": {"Y 4d": 80, "Pd 4d": 4, "N 2p": 1, "the rest": 15}, "states_at_the_fermi_level_per_eV_per_atom_of_its_element": {"Y 4d": 1.12, "Pd 4d": 0.16, "N 2p": 0.076}}, "ground_state": {"method": "r²SCAN", "program": "our DFT code", "energy_above_hull_meV_per_atom": 25, "magnetic_order": "ferromagnetic", "kind_of_order_is_decided_in_this_method": false}, "notes_on_the_results": {"notes": ["Within 1.5 eV of the Fermi level the density of states, per eV and atom and averaged over about 0.1 eV, is highest (1.32) at +1.35 eV. Within 1.5 eV of the Fermi level it is lowest (0.43) at the lower end of that range.", "The remaining notes are on the crystal's structure and ground state.", "The magnetic order is undecided, since a rougher run with opposed spins, which are slight within the atomic spheres, ended near or below parallel spins and wasn't followed up. DFT often gives a metal weak moments that the real one lacks, so this one's may not be real."]}, "run_times": {"this_property": ["Our DFT code, r²SCAN single point with density of states, 2 runs (18 atoms, 700-point k-mesh for the density of states, spin-polarised): 2.8 min (120 k-points) and 4.2 min (384 k-points) on 16 vCPUs (AMD EPYC)."]}}